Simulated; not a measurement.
{"formula": "Y4Si3", "space_group": "I-43d", "property": "orbital make-up of the electronic states", "method": {"name": "r²SCAN, with Löwdin's projections of the states", "program": "our DFT code", "known_error": "In our tests on 61 crystals, our DFT code and VASP agreed within 0.05 eV on a centre and 1 point on a share nine times in ten, but another choice of orbitals often changes a share by 10 to 60% of itself, and typically moves a centre by 0.1 eV, or by 0.3 for an early metal's d and 0.7 for a metal's p."}, "notes": ["Our DFT code projects the states on free atoms' orbitals, made orthogonal by Löwdin's method, and our own script averages over energy, so counts and shares are approximate.", "A shell's centre is the mean energy of the middle 80% of its filled states, over all its element's atoms, and its marks are the means around their 10% and 90% points. Its count includes its share of the bonds, so a formally empty shell has one too.", "Energies are from the Fermi level, and states are counted down to −17 eV. A shell may have gaps between its marks, so its centre is a mean and needn't be a level. Weight in a distant band can pull a mark far out, and the centre too.", "Densities of states are of both spins, and are converged to about 5%, except beside narrow peaks and in dips. Those at the Fermi level are averaged over about 0.1 eV, so beside a steep edge they take in its tail.", "The rest of the states lies in shells that aren't named, such as most elements' outer s, or in no orbital, as between the atoms. Most metals' empty p shells aren't projected on, so their neighbours' counts and shares take in part of that weight.", "The d shell of Y is wide enough to take in part of the neighbours' states, so its weight in the filled states and at the Fermi level can be too high."], "caution": "Some of these results are doubtful; see the notes after them.", "values": {"filled_shells": {"Y 4d": {"electrons_per_atom": 2.0, "centre_eV": -2.36, "lower_mark_eV": -6.6, "upper_mark_eV": -0.9}, "Si 3p": {"electrons_per_atom": 3.2, "centre_eV": -2.06, "lower_mark_eV": -3.5, "upper_mark_eV": -1.0}}, "states_at_the_fermi_level_per_eV_per_atom": 0.066, "mean_states_per_eV_per_atom_in_ranges_from_the_fermi_level": {"−1.5 to 0 eV": 0.54, "−0.3 to 0 eV": 0.031, "0 to 0.3 eV": 0.85, "0 to 1.5 eV": 0.62}, "shares_at_the_fermi_level_percent": {"Y 4d": 89, "Si 3p": 5, "the rest": 7}, "states_at_the_fermi_level_per_eV_per_atom_of_its_element": {"Y 4d": 0.1, "Si 3p": 0.007}}, "structure": {"cell": {"a": 8.795}, "sites": [["Y", "16c", 0.0658, 0.0658, 0.0658], ["Si", "12a", 0.375, 0, 0.25]], "relaxed_in": "r²SCAN", "starting_structure": "a calculated one, made by putting other elements into a structure from the Materials Project or the Crystallography Open Database and relaxing it with the learned potential PET-OMat"}, "ground_state": {"method": "r²SCAN", "program": "our DFT code", "energy_above_hull_meV_per_atom": 6, "magnetic_order": "none"}, "notes_on_the_results": {"notes": ["Averaged over about 0.1 eV, the curve that gives the ranges' means has 0.261 at its own Fermi level, so the figures at the Fermi level depend much on how the states are smeared and sampled.", "Within 1.5 eV of the Fermi level the density of states, per eV and atom and averaged over about 0.1 eV, is highest (1.18) at −1.35 eV. It stays above half of that from −2.33 to −0.78 eV. Within 1.5 eV of the Fermi level it is lowest (0.029) at −0.15 eV."]}, "run_times": {"this_property": ["Our DFT code, r²SCAN single point with density of states (14 atoms, 6×6×6 k-mesh, 11×11×11 k-mesh for the density of states): 17 s on 16 vCPUs (AMD EPYC)."]}}